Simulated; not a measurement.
{"series": "Core levels after adsorption of compounds of Zr on bare W(110)", "what_changes": "the ligands", "about": "These values are gathered from the members' own records, and the series may have further members that aren't given here. A pair of members is compared in the methods that have both. The methods disagree on it if two put it in opposite orders, each by more than any stated margin, and it's otherwise too close to tell if one is within that margin. Signs are counted likewise. A percentage is null where the mean size is within the margin. Agreement between methods doesn't show that they're right.", "quantities": [{"quantity": "Zr 3d5/2 binding energy from the Fermi level, in eV", "methods_and_checks": ["Plane-wave PAW DFT in VASP 6.6.1, as the difference of total energies with and without a core hole, corrected on a surface for the hole's periodic images. Each functional takes the same structure, which r²SCAN+rVV10 in our DFT code relaxed, mostly from a learned potential's proposal. Each element's binding energies are tied to one measured line, so the functionals' agreement on their size shows little, and it's their changes between members that test them. The runs have a frozen core, and on our test molecules r²SCAN's 2p shifts of Al, Si, P and S were on average 6 to 7% larger than all-electron PySCF's, by up to 0.6 eV, and some metals' were off by as large a share or more. A small shift whose initial- and final-state parts nearly cancel can be off by a larger one. A member with unlike atoms of an element gives the sort that its note names. Unless the quantity names an element, that atom can be of another element from one member to the next, as the one that binds comes first. Outside metals each face has its own zero, its vacuum level, so a change of binding energy between faces includes that of their potentials, and spectra wouldn't show it as it stands. Members can differ in their site and coverage, and their own records have the known errors."], "members": [{"member": "ZrCl4", "note": "3d5/2 of Zr in ZrCl4, bonded to 4 Cl, and to 4 W of the surface; its own record has a doubt; its sort is unchecked against measurements", "r²SCAN": 179.67, "RPBE": 179.6, "PBEsol": 179.58}, {"member": "Zr(NMe2)4", "note": "3d5/2 of Zr in Zr(NMe2)4, bonded to 4 N; its sort is unchecked against measurements", "r²SCAN": 179.76, "RPBE": 179.66, "PBEsol": 179.59}, {"member": "ZrCp(NMe2)3", "note": "3d5/2 of Zr in ZrCp(NMe2)3, bonded to 3 N, H and 2 C, and to W of the surface; its own record has a doubt; its sort is unchecked against measurements", "r²SCAN": 180.05, "RPBE": 179.92, "PBEsol": 179.84}], "agreement": {"margin": 0.1, "all methods": {"on_each_member's_sign": {"agree": 3, "disagree": 0}, "on_each_pair's_order": {"agree": 2, "disagree": 0, "too_close_to_tell": 1}}, "RPBE against r²SCAN": {"on_each_member's_sign": {"agree": 3, "disagree": 0}, "on_each_pair's_order": {"agree": 2, "disagree": 0, "too_close_to_tell": 1}, "mean_difference": -0.1, "mean_absolute_difference_as_percent_of_the_mean_size": 0.1, "mean_absolute_difference_in_changes_between_members_as_percent_of_their_mean_size": 15.8}, "PBEsol against r²SCAN": {"on_each_member's_sign": {"agree": 3, "disagree": 0}, "on_each_pair's_order": {"agree": 2, "disagree": 0, "too_close_to_tell": 1}, "mean_difference": -0.157, "mean_absolute_difference_as_percent_of_the_mean_size": 0.1, "mean_absolute_difference_in_changes_between_members_as_percent_of_their_mean_size": 31.6}}}, {"quantity": "shift of the named atom's line from the free molecule's, in eV", "methods_and_checks": ["Plane-wave PAW DFT in VASP 6.6.1, as the difference of total energies with and without a core hole, corrected on a surface for the hole's periodic images. Each functional takes the same structure, which r²SCAN+rVV10 in our DFT code relaxed, mostly from a learned potential's proposal. Each element's binding energies are tied to one measured line, so the functionals' agreement on their size shows little, and it's their changes between members that test them. The runs have a frozen core, and on our test molecules r²SCAN's 2p shifts of Al, Si, P and S were on average 6 to 7% larger than all-electron PySCF's, by up to 0.6 eV, and some metals' were off by as large a share or more. A small shift whose initial- and final-state parts nearly cancel can be off by a larger one. A member with unlike atoms of an element gives the sort that its note names. Unless the quantity names an element, that atom can be of another element from one member to the next, as the one that binds comes first. Outside metals each face has its own zero, its vacuum level, so a change of binding energy between faces includes that of their potentials, and spectra wouldn't show it as it stands. Members can differ in their site and coverage, and their own records have the known errors."], "members": [{"member": "ZrCl4", "note": "3d5/2 of Zr in ZrCl4, bonded to 4 Cl, and to 4 W of the surface; counted from free ZrCl4's Zr bonded to 4 Cl; its own record has a doubt; its sort is unchecked against measurements", "r²SCAN": -4.77, "RPBE": -4.71, "PBEsol": -4.46}, {"member": "Zr(NMe2)4", "note": "3d5/2 of Zr in Zr(NMe2)4, bonded to 4 N; counted from free Zr(NMe2)4's Zr bonded to 4 N; its sort is unchecked against measurements", "r²SCAN": -0.55, "RPBE": -0.69, "PBEsol": -0.43}, {"member": "ZrCp(NMe2)3", "note": "3d5/2 of Zr in ZrCp(NMe2)3, bonded to 3 N, H and 2 C, and to W of the surface; counted from free ZrCp(NMe2)3's Zr bonded to 3 N and 5 C; its own record has a doubt; its sort is unchecked against measurements", "r²SCAN": -0.5, "RPBE": -0.65, "PBEsol": -0.43}], "agreement": {"margin": 0.1, "all methods": {"on_each_member's_sign": {"agree": 3, "disagree": 0}, "on_each_pair's_order": {"agree": 2, "disagree": 0, "too_close_to_tell": 1}}, "RPBE against r²SCAN": {"on_each_member's_sign": {"agree": 3, "disagree": 0}, "on_each_pair's_order": {"agree": 2, "disagree": 0, "too_close_to_tell": 1}, "mean_difference": -0.0767, "mean_absolute_difference_as_percent_of_the_mean_size": 6.0, "mean_absolute_difference_in_changes_between_members_as_percent_of_their_mean_size": 4.9}, "PBEsol against r²SCAN": {"on_each_member's_sign": {"agree": 3, "disagree": 0}, "on_each_pair's_order": {"agree": 2, "disagree": 0, "too_close_to_tell": 1}, "mean_difference": 0.167, "mean_absolute_difference_as_percent_of_the_mean_size": 8.6, "mean_absolute_difference_in_changes_between_members_as_percent_of_their_mean_size": 5.6}}}, {"quantity": "shift from the substrate's own line, of a surface atom that the species has changed, in eV", "methods_and_checks": ["Plane-wave PAW DFT in VASP 6.6.1, as the difference of total energies with and without a core hole, corrected on a surface for the hole's periodic images. Each functional takes the same structure, which r²SCAN+rVV10 in our DFT code relaxed, mostly from a learned potential's proposal. Each element's binding energies are tied to one measured line, so the functionals' agreement on their size shows little, and it's their changes between members that test them. The runs have a frozen core, and on our test molecules r²SCAN's 2p shifts of Al, Si, P and S were on average 6 to 7% larger than all-electron PySCF's, by up to 0.6 eV, and some metals' were off by as large a share or more. A small shift whose initial- and final-state parts nearly cancel can be off by a larger one. A member with unlike atoms of an element gives the sort that its note names. Unless the quantity names an element, that atom can be of another element from one member to the next, as the one that binds comes first. Outside metals each face has its own zero, its vacuum level, so a change of binding energy between faces includes that of their potentials, and spectra wouldn't show it as it stands. Members can differ in their site and coverage, and their own records have the known errors."], "members": [{"member": "ZrCl4", "note": "4f7/2 of surface W bonded to 10 W, and to Cl and Zr of the species; its own record has a doubt; its sort is unchecked against measurements", "r²SCAN": -0.15, "RPBE": -0.13, "PBEsol": -0.12}, {"member": "Zr(NMe2)4", "note": "4f7/2 of surface W bonded to 10 W, and to N of the species; its sort is unchecked against measurements", "r²SCAN": -0.12, "RPBE": -0.12, "PBEsol": -0.1}, {"member": "ZrCp(NMe2)3", "note": "4f7/2 of surface W bonded to 10 W, and to 3 C of the species; its own record has a doubt; its sort is unchecked against measurements", "r²SCAN": -0.32, "RPBE": -0.3, "PBEsol": -0.3}], "agreement": {"margin": 0.1, "all methods": {"on_each_member's_sign": {"agree": 2, "disagree": 0, "too_close_to_tell": 1}, "on_each_pair's_order": {"agree": 2, "disagree": 0, "too_close_to_tell": 1}}, "RPBE against r²SCAN": {"on_each_member's_sign": {"agree": 3, "disagree": 0}, "on_each_pair's_order": {"agree": 2, "disagree": 0, "too_close_to_tell": 1}, "mean_difference": 0.0133, "mean_absolute_difference_as_percent_of_the_mean_size": 6.8, "mean_absolute_difference_in_changes_between_members_as_percent_of_their_mean_size": 10.0}, "PBEsol against r²SCAN": {"on_each_member's_sign": {"agree": 2, "disagree": 0, "too_close_to_tell": 1}, "on_each_pair's_order": {"agree": 2, "disagree": 0, "too_close_to_tell": 1}, "mean_difference": 0.0233, "mean_absolute_difference_as_percent_of_the_mean_size": 11.9, "mean_absolute_difference_in_changes_between_members_as_percent_of_their_mean_size": 5.0}}}, {"quantity": "N 1s binding energy from the Fermi level, in eV", "methods_and_checks": ["Plane-wave PAW DFT in VASP 6.6.1, as the difference of total energies with and without a core hole, corrected on a surface for the hole's periodic images. Each functional takes the same structure, which r²SCAN+rVV10 in our DFT code relaxed, mostly from a learned potential's proposal. Each element's binding energies are tied to one measured line, so the functionals' agreement on their size shows little, and it's their changes between members that test them. The runs have a frozen core, and on our test molecules r²SCAN's 2p shifts of Al, Si, P and S were on average 6 to 7% larger than all-electron PySCF's, by up to 0.6 eV, and some metals' were off by as large a share or more. A small shift whose initial- and final-state parts nearly cancel can be off by a larger one. A member with unlike atoms of an element gives the sort that its note names. Unless the quantity names an element, that atom can be of another element from one member to the next, as the one that binds comes first. Outside metals each face has its own zero, its vacuum level, so a change of binding energy between faces includes that of their potentials, and spectra wouldn't show it as it stands. Members can differ in their site and coverage, and their own records have the known errors."], "members": [{"member": "Zr(NMe2)4", "note": "1s of N in Zr(NMe2)4, bonded to 2 C and Zr, and to W of the surface; its sort is unchecked against measurements", "r²SCAN": 398.64, "RPBE": 398.66, "PBEsol": 398.8}, {"member": "ZrCp(NMe2)3", "note": "1s of N in ZrCp(NMe2)3, bonded to 2 C and Zr, and to W of the surface; its own record has a doubt; its sort is unchecked against measurements", "r²SCAN": 398.68, "RPBE": 398.7, "PBEsol": 398.85}], "agreement": {"margin": 0.1, "all methods": {"on_each_member's_sign": {"agree": 2, "disagree": 0}, "on_each_pair's_order": {"agree": 0, "disagree": 0, "too_close_to_tell": 1}}, "RPBE against r²SCAN": {"on_each_member's_sign": {"agree": 2, "disagree": 0}, "on_each_pair's_order": {"agree": 0, "disagree": 0, "too_close_to_tell": 1}, "mean_difference": 0.02, "mean_absolute_difference_as_percent_of_the_mean_size": 0.0, "mean_absolute_difference_in_changes_between_members_as_percent_of_their_mean_size": null}, "PBEsol against r²SCAN": {"on_each_member's_sign": {"agree": 2, "disagree": 0}, "on_each_pair's_order": {"agree": 0, "disagree": 0, "too_close_to_tell": 1}, "mean_difference": 0.165, "mean_absolute_difference_as_percent_of_the_mean_size": 0.0, "mean_absolute_difference_in_changes_between_members_as_percent_of_their_mean_size": null}}}, {"quantity": "C 1s binding energy from the Fermi level, in eV", "methods_and_checks": ["Plane-wave PAW DFT in VASP 6.6.1, as the difference of total energies with and without a core hole, corrected on a surface for the hole's periodic images. Each functional takes the same structure, which r²SCAN+rVV10 in our DFT code relaxed, mostly from a learned potential's proposal. Each element's binding energies are tied to one measured line, so the functionals' agreement on their size shows little, and it's their changes between members that test them. The runs have a frozen core, and on our test molecules r²SCAN's 2p shifts of Al, Si, P and S were on average 6 to 7% larger than all-electron PySCF's, by up to 0.6 eV, and some metals' were off by as large a share or more. A small shift whose initial- and final-state parts nearly cancel can be off by a larger one. A member with unlike atoms of an element gives the sort that its note names. Unless the quantity names an element, that atom can be of another element from one member to the next, as the one that binds comes first. Outside metals each face has its own zero, its vacuum level, so a change of binding energy between faces includes that of their potentials, and spectra wouldn't show it as it stands. Members can differ in their site and coverage, and their own records have the known errors."], "members": [{"member": "Zr(NMe2)4", "note": "1s of C in Zr(NMe2)4, bonded to 3 H and N; its sort is unchecked against measurements", "r²SCAN": 285.55, "RPBE": 285.49, "PBEsol": 285.46}, {"member": "ZrCp(NMe2)3", "note": "1s of C in ZrCp(NMe2)3, bonded to H and 2 C, and to 3 W of the surface; its own record has a doubt; its sort is unchecked against measurements", "r²SCAN": 284.67, "RPBE": 284.71, "PBEsol": 284.84}], "agreement": {"margin": 0.1, "all methods": {"on_each_member's_sign": {"agree": 2, "disagree": 0}, "on_each_pair's_order": {"agree": 1, "disagree": 0}}, "RPBE against r²SCAN": {"on_each_member's_sign": {"agree": 2, "disagree": 0}, "on_each_pair's_order": {"agree": 1, "disagree": 0}, "mean_difference": -0.01, "mean_absolute_difference_as_percent_of_the_mean_size": 0.0, "mean_absolute_difference_in_changes_between_members_as_percent_of_their_mean_size": 11.4}, "PBEsol against r²SCAN": {"on_each_member's_sign": {"agree": 2, "disagree": 0}, "on_each_pair's_order": {"agree": 1, "disagree": 0}, "mean_difference": 0.04, "mean_absolute_difference_as_percent_of_the_mean_size": 0.0, "mean_absolute_difference_in_changes_between_members_as_percent_of_their_mean_size": 29.5}}}]}